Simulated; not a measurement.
{"formula": "BaIr2Cu", "space_group": "R3m", "property": "surface energy and work function", "of": {"face": "(0 1 -1 2)", "terminations": ["BaIr, with Ir at 1.23 Å beneath it as cut", "Cu, with Ir at 0.92 Å beneath it as cut"]}, "method": {"name": "r²SCAN on a slab", "program": "dft", "known_error": "In our r²SCAN tests on four faces of Fe and Ni, work functions were 0.25 to 1.0 eV too low, and Fe's mean surface energy matched measurement; other magnets' are untested."}, "notes": ["The slab was started in the crystal's magnetic order, and no other was tried at the face.", "The surface stress is rough: in our test on one face of a metal, it went from 0.8 to 1.9 N/m with the mesh and the thickness.", "The moments are sizes, for each element's outermost atoms, however deep those lie. Each is within a sphere whose radius is about 0.4 of its atom's shortest bond, so a change in that bond at the face changes the value by that alone.", "The cut breaks 15.0 Ba–Ir (3.54 to 3.88 Å), 11.3 Ir–Cu (2.56 to 2.58 Å), 7.5 Ba–Cu (3.03 to 3.56 Å) and 3.8 Ir–Ir (2.52 Å) bonds per nm², for the two new faces together.", "The slab's two sides differ, so its energy and stress are their means, and any pair of numbers is in the order of the terminations.", "The slab is bare and stoichiometric. A learned potential (PET-OMat) chose its cut and starting positions, from which r²SCAN relaxed it, with its middle held. A reconstruction may have been missed, and no other thickness was tried.", "The values leave out spin–orbit coupling.", "The remaining notes are on the crystal's structure and ground state.", "The magnetic orders were compared without spin–orbit coupling, which is strong on Ir, and can change which is lowest.", "r²SCAN can give a metal moments that are too large, or that the real one lacks, and can choose the wrong order."], "caution": "The crystal's structure or ground state is in some doubt; see the notes after the results.", "structure": {"cell": {"a": 4.368, "c": 16.655}, "sites": [["Ba", "3a", 0, 0, 0], ["Ir", "3a", 0, 0, 0.1844], ["Ir", "3a", 0, 0, 0.5105], ["Cu", "3a", 0, 0, 0.8178]], "relaxed_in": "r²SCAN", "starting_structure": "a calculated one from the Alexandria database", "slab": {"atoms": 12, "thickness_A": 10.3, "surface_cell": {"a": 4.37, "b": 6.1, "gamma": 90.0}}}, "values": {"mean_surface_energy_J_per_m2": 1.42, "work_function_eV": [2.84, 4.19], "mean_tensile_surface_stress_averaged_over_directions_N_per_m": 1.1, "outer_atoms_move_out_from_slab_middle_A": [{"Ba": -0.02, "Ir": -0.29}, {"Cu": 0.17}], "moment_within_spheres_of_topmost_atoms_μB": [{"Ir": 0.26}, {"Ir": 0.38}], "their_moment_within_spheres_in_the_crystal_μB": [{"Ir": 0.51}, {"Ir": 0.49}]}, "ground_state": {"method": "r²SCAN", "program": "dft", "energy_above_hull_meV_per_atom": 44, "magnetic_order": "ferromagnetic", "kind_of_order_is_decided_in_this_method": false}, "notes_on_the_results": {"notes": ["Another cut of this face gives 1.43 J/m², as the mean of its two sides.", "The remaining notes are on the crystal's structure and ground state.", "The magnetic order is undecided, since the lowest states are too close to rank with confidence."]}, "run_times": {"this_property": ["The learned potential PET-OMat, first guess at the structure, which DFT may not use (4 atoms): 14 s on 4 vCPUs (AMD EPYC).", "The learned potential PET-OMat, screening and relaxations of candidate slabs, 3 runs (at most 96 atoms): from 25 s (1 face) to 2.0 min (13 faces) on 16 vCPUs, summing to 2.8 min.", "r²SCAN relaxation in a fixed cell, 7 runs (spin-polarised, cell with vacuum): from 29 s (12 atoms, 81 k-points, 5 steps) to 3.5 min (24 atoms, 30 k-points, 5 steps) on 16 vCPUs, summing to 11 min.", "r²SCAN single point, 9 runs (spin-polarised): from 32 s (12 atoms, 117 k-points, cell with vacuum) to 6.0 min (24 atoms, 63 k-points, cell with vacuum) on 16 vCPUs, summing to 16 min.", "r²SCAN single point, 2 runs (4 atoms, spin-polarised): 72 s (2,028 k-points) and 2.4 min (2,223 k-points) on 4 vCPUs (AMD EPYC).", "Together these used 8.2 vCPU-hours.", "These runs were for 6 cuts of its faces together."]}}